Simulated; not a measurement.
{"material": "amorphous C at 3.464 g/cm³", "nominal_atomic_percent": {"C": 100.0}, "how_its_cells_were_made": "Learned potentials (NEPs) cooled 6 melts of about 100 atoms (starting temperature 6200 to 6500 K) at 56 to 910 K/ps, at the stated density. Of several coolings of each, the amorphous one of lowest energy was annealed by the learned potential PET-MAD. The amorphous ones were 6 from NEP89. VASP, in r²SCAN+rVV10 without spin, then relaxed each glass's atoms at 0 K. Springs hindered gas molecules from forming while it was hot. The density is an input. So fast a quench leaves far more dangling bonds than a real film has, and the composition may really crystallise or unmix.", "cells": 6, "density": {"method": "It's an input.", "g_per_cm3": 3.46}, "pressure": {"method": "The static pressure at that density, in r²SCAN+rVV10 by our DFT code.", "known_error": "It was within 1.5 GPa of VASP's in 19 films. It depends on the quench, and isn't a prediction of a deposited film's stress.", "caution": "Some of these results are doubtful; see the notes after them.", "gpa": 18.0, "notes_on_the_results": {"caution": ["At this density the quenched network is strongly compressed, so the values below aren't those of a film that is free of stress."]}}, "thermal_conductivity": {"method": "Calculated by the harmonic theory of Allen and Feldman, in r²SCAN+rVV10 without spin, by our plane-wave PAW DFT code. That relaxed each cell's atoms again at its volume, to 0.003 eV/Å, and found its force constants by perturbation theory, at 500 eV and the k-point (¼, ¼, ¼). They were interpolated to 4×4×4 wavevectors. The long-ranged forces of the Born charges are left out in every cell, where the filled and empty levels at that k-point, which may be a defect's, lie within 0.5 eV, and the levels there are smeared by 0.05 eV. A mode's diffusivity sums its couplings to the others by the heat flux, and we gave that sum's delta function a Gaussian's standard deviation of 3.2 to 3.3 meV, which is four spacings of the lower half of the modes. The modes have Bose–Einstein statistics, and the structure is frozen at every temperature. Anharmonicity, the long free paths of sound waves, any electrons' heat and a film's interfaces are left out.", "known_error": "It failed its check, and can read far too low. For 17 films of silicon nitride, silicon and carbon at room temperature, it gave a median 0.7 of the measured value, and 0.4 to 1.0 for eight in ten. It told them apart no better than one constant does. Hydrogenated silicon came out at a third of the measured value, and a bulk diamond-like carbon at under a tenth. Three carbon films read 0.8 to 1.5 at room temperature, and 0.4 to 0.9 at 100 K.", "numerical_tests": "In tests on ten networks' cells, more k-points moved the value at 300 K by 1% or less, and the Born charges' forces by up to 3%. Twice the atoms raised silicon's by 11%. VASP's force constants, with our own sum, agreed within about 1% in one cell.", "cautions": ["Some of these results are doubtful; see the notes after them."], "at_300_k_w_per_m_k": 3.03, "its_standard_error_over_the_cells": 0.06, "by_cell_at_300_k_w_per_m_k": {"1": 2.84, "2": 3.2, "3": 3.2, "4": 2.95, "5": 3.05, "6": 2.95}, "thermal_diffusivity_at_300_k_mm2_per_s": 1.57, "by_temperature_w_per_m_k": {"100 K": 0.54, "150 K": 1.18, "200 K": 1.85, "250 K": 2.48, "300 K": 3.03, "400 K": 3.88, "500 K": 4.45, "600 K": 4.84}, "notes_on_the_results": {"cautions": ["In every cell, halving or doubling the Gaussian changes the value at 300 K by 27 to 37%.", "In every cell, halving or doubling the Gaussian changes the value at 100 K by 64 to 75%."]}}, "minimum_thermal_conductivity": {"method": "Cahill and Pohl's formula, for comparison, with the speeds of sound from Voigt's averages of VASP's r²SCAN+rVV10 elastic constants. For those a learned potential proposed how the ions follow a strain.", "known_error": "For 17 films, the value at 300 K was a median 0.75 of the measured one, and 0.55 to 1.5 for eight in ten. It told them apart no better than one constant does.", "longitudinal_and_transverse_speeds_km_per_s": [17.4, 11.3], "at_300_k_w_per_m_k": 1.7, "at_high_temperature_w_per_m_k": 6.9}, "thermodynamics": {"method": "Our harmonic sums over the same r²SCAN+rVV10 modes of our DFT code, at constant volume.", "known_error": "They weren't checked against measurements. They leave out anharmonicity, expansion, the glass transition and the configurational entropy.", "heat_capacity_j_per_g_k": {"100 K": 0.0288, "150 K": 0.105, "200 K": 0.23, "250 K": 0.388, "300 K": 0.558, "400 K": 0.884, "500 K": 1.15, "600 K": 1.35}, "vibrational_entropy_at_300_k_j_per_k_and_mole_of_atoms": 2.79, "zero_point_energy_mev_per_atom": 179.0}, "vibrations": {"method": "Our sums over the same harmonic r²SCAN+rVV10 modes and Allen–Feldman diffusivities of our DFT code, with the cells pooled. A participation ratio is 1 where all atoms share a mode's energy equally.", "known_error": "They weren't checked against measurements. In four cells of various glasses, VASP's wavenumbers agreed within about 5 cm⁻¹ (root mean square). So small a cell describes the lowest band poorly, and overstates a localised mode's participation ratio.", "columns": ["per cent of the modes", "their mean diffusivity in mm²/s", "per cent of the conductivity at 300 K", "their mean participation ratio at Γ"], "by_wavenumber_per_cm": {"0 to 100": [0.1, 10.966, 1.6, null], "100 to 200": [0.3, 10.265, 8.0, 0.07], "200 to 300": [0.8, 8.734, 13.9, null], "300 to 400": [2.1, 4.352, 17.0, 0.51], "400 to 500": [4.3, 2.214, 15.6, 0.52], "500 to 600": [6.7, 1.325, 12.2, 0.56], "600 to 700": [8.2, 1.139, 10.4, 0.57], "700 to 800": [8.7, 1.054, 8.2, 0.57], "800 to 900": [9.6, 0.888, 5.9, 0.56], "900 to 1000": [10.1, 0.674, 3.6, 0.52], "1000 to 1100": [11.1, 0.458, 2.0, 0.49], "1100 to 1200": [12.2, 0.283, 1.0, 0.46], "1200 to 1300": [11.6, 0.164, 0.4, 0.38], "1300 to 1400": [8.4, 0.082, 0.1, 0.21], "1400 to 1500": [4.1, 0.036, 0.0, 0.09], "1500 to 1600": [1.5, 0.014, 0.0, 0.04], "1600 to 1700": [0.1, 0.008, 0.0, 0.03], "1700 to 1800": [0.1, 0.0, 0.0, 0.02], "1800 to 1900": [0.1, 0.0, 0.0, 0.02]}}, "run_times": ["r²SCAN+rVV10 relaxation, perturbation theory and Allen–Feldman sums in our DFT code, 6 runs (100 atoms): 246 to 352 s each on 16 vCPUs (AMD EPYC)."]}